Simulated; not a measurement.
{"formula": "BaZnGa6", "space_group": "P4/mmm", "property": "electric field gradients and quadrupole couplings", "method": {"name": "r²SCAN", "program": "dft", "known_error": "In our tests on 74 crystals, 83 quadrupole couplings of various elements lay typically 10% from the measured ones, and within 25% four times in five, though small ones can be far off."}, "notes": ["The gradients are for atoms at rest. Vzz is the tensor's principal value of largest size. A coupling is the size of eQVzz/h, for the isotope's tabulated quadrupole moment Q (Stone, IAEA, INDC(NDS)-0833, 2021). A site's number counts its element's sites in the structure's order."], "caution": "Some of these results are doubtful; see the notes after them.", "values": {"sites": {"Ba": {"Vzz_1e21_V_per_m2": null}, "Zn": {"Vzz_1e21_V_per_m2": null}, "Ga1": {"Vzz_1e21_V_per_m2": -1.11, "asymmetry": 0.0, "Vzz_axis": "along c (towards a neighbouring Ga)", "isotope": "69Ga", "quadrupole_coupling_size_MHz": 4.58, "highest_NQR_line_MHz": 2.29}, "Ga2": {"Vzz_1e21_V_per_m2": -5.39, "asymmetry": 0.18, "Vzz_axis": "along c (towards a neighbouring Ga)", "isotope": "69Ga", "quadrupole_coupling_size_MHz": 22.3, "highest_NQR_line_MHz": 11.2}}}, "structure": {"cell": {"a": 4.592, "c": 7.808}, "sites": [["Ba", "1a", 0, 0, 0], ["Zn", "1b", 0, 0, 0.5], ["Ga", "2h", 0.5, 0.5, 0.165], ["Ga", "4i", 0, 0.5, 0.3321]], "relaxed_in": "r²SCAN", "starting_structure": "a calculated one from the Alexandria database"}, "ground_state": {"method": "r²SCAN", "program": "dft", "energy_above_hull_meV_per_atom": 0, "magnetic_order": "none"}, "notes_on_the_results": {"notes": ["In 10²¹ V/m², Vzz comes out as −0.16 (asymmetry 0.00) at Ba and −0.22 (asymmetry 0.00) at Zn. That isn't given as a value, since it changes much with the k-points.", "By Löwdin's projections, Ga1's p orbital along the axis of Vzz holds 0.73 electrons, and the two across it 0.72 each on average; Ga2's p orbital along the axis of Vzz holds 0.76 electrons, and the two across it 0.68 each on average. These counts move charge from anions to cations, so they compare only between sites with like neighbours, and to about 0.03 electron. In our tests an imbalance of under 0.2 electron followed the gradient poorly."]}, "run_times": {"this_property": ["r²SCAN single point with electric field gradients (8 atoms, 2,268 k-points): 17 s on 16 vCPUs (AMD EPYC).", "r²SCAN single point with electric field gradients (8 atoms, 1,152 k-points): 27 s on 4 vCPUs (AMD EPYC).", "r²SCAN single point (8 atoms, 512 k-points): 17 s on 4 vCPUs (AMD EPYC).", "Together these used 7.5 vCPU-minutes."]}}